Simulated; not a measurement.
{"property": "capture of carriers at a defect's level", "host": "β-Ga₂O₃", "formula": "Ga2O3", "space_group": "C2/m", "defect": "Al on a site of Ga next to a vacancy of O", "symbol": "Al_Ga–v_O", "level": "(+1/0)", "lies_on": "site 1 of O's 3 kinds (3 Ga at a mean 1.91 Å in the crystal) and site 2 of Ga's 2 kinds (6 O at a mean 2.00 Å in the crystal)", "method": "Every value is calculated by DFT, and not measured, in our plane-wave PAW DFT code. Each is under its method's name: the screened hybrid HSE06; DD-r²SCAN, which is r²SCAN with a share of 1/ε∞ = 0.265 of unscreened exact exchange; the middle-range hybrid HISS; or plain r²SCAN, whose gap is too narrow. The cell has 170 sites, on r²SCAN's lattice, with one mean-value k-point and smooth cutoffs centred on 510 eV (HSE06 and HISS) and 540 eV (DD-r²SCAN and r²SCAN). Each charge's start came from a search of many sites, shapes and spins in r²SCAN and HSE06, on an earlier build. HSE06 relaxed those starts. To find two states that a downhill path joins, one charge's structure is then given the other charge and relaxed. Each method relaxed both states at those spins, and followed each along the line through the minima, with closed shells kept unpolarised. Lower electronic states were searched for at both minima's structures, and not at the other points. The points take a looser SCF tolerance than the default, which moved a test's energy by under 0.2 meV. Where the carrier leaves its orbital on the defect, the difference of the two curves is extended as a straight line. Levels have Kumagai and Oba's correction (Phys. Rev. B 89, 195205), and count from that method's own band edges. The ions beyond the cell are added, as a second vibration that a point charge displaces, to the relaxation energies, Huang–Rhys factors, light, barriers and cross-sections. Cross-sections follow Alkauskas, Yan and Van de Walle (Phys. Rev. B 90, 075202), on each method's anharmonic curves. All take HSE06's electron–phonon coupling with the bands within 26 meV of the edge, uncorrected for the cell's charge, and a point charge's Sommerfeld factor at HSE06's harmonic mean mass. That analysis is by our own code. There is no spin–orbit coupling, dispersion term, vibrational entropy or narrowing of the gap by vibrations.", "lab_check": {"result": "This kind missed most of the marks that were set before it was compared with measurements. Only its levels passed. The figures are HSE06's, mostly for Si, Ge and GaN, and no gate oxide or silicon nitride was checked.", "levels": "Passed in HSE06 and DD-r²SCAN, and missed in the other two. 55 of 57 were found, and missed by 0.13 eV on average (10% of the gap), and by up to 0.67. DD-r²SCAN's missed by 0.13, HISS's by 0.18 and r²SCAN's by 0.28. Differences within a host missed by 0.14 eV, which is 90% of their mean size, though those over 0.2 eV had the right sign in 93% of pairs. The only three in oxides (Ga₂O₃ and ZnO) were all about 0.4 eV too shallow (34 to 71% of their depth). HSE06's gaps of GaN and AlN are 8% too narrow, and the other hybrids' 5 to 16% too wide. Oxides' gaps may be further off.", "relaxation_energies": "Missed. 20 were too large by 0.17 eV on average (53% of the measured mean), as an offset and not a factor, and the other hybrids' were larger still. In GaN about 0.07 eV of that comes from how the measured ones are defined. Changes within a host were good to 28%, and those over 0.1 eV had the right sign in 96% of pairs. Ten phonon energies were 37% too low, largely as they leave out the ions beyond the cell.", "light": "Missed. All 16 energies were too low, by 0.45 eV on average (17%; DD-r²SCAN's missed by 12% and HISS's by 11%) and by up to 1.3 in ZnO, though changes over 0.2 eV within a host all had the right sign. Ten widths in GaN were within 11% on average, but their order was unreliable.", "cross_sections": "Missed badly. 30 of 44 got a value. The 16 that release under three times their relaxation energy were off by a median factor of 10, and by up to 10⁵. The other 14 were off by a median factor of about 6,000, and by up to 10¹⁰ or more, nearly all too low, as were all 7 at attractive centres.", "barriers": "Missed. The cross-sections' own had a value for only 11, which missed by 0.02 eV on average, or as much as their size. Of the 16 classical barriers on the curves, 8 were under 0.1 eV, and the rest were 0.12 to 2.3 eV. So a high barrier or a small cross-section here doesn't show that the real capture is slow."}, "known_error": "A random sample, of 69 levels of 25 defects, was repeated in HSE06 in a cell about twice as large, at one k-point. In gaps over 2 eV the levels moved by 0.3% of the gap on average, the relaxation energies by 1.5% of their mean and the barriers by 5% of theirs. In narrower gaps those were 1.3%, 7% and 27%, the last mostly in a few cases. Cross-sections typically moved under twofold, but at worst by over 10⁵ (in Ge). By the later, fuller set of those repeats, about one in nine distances between the minima, and one in seven Huang–Rhys factors, moved by 10% or more. Searching 26 crossings in all coordinates changed their barriers by about 20% of their mean, and lowered 5 by over 0.1 eV. In a small cell, VASP's HSE06 repeated 172 sums of the two relaxation energies to 0.3% of their mean in the wider gaps, and to 0.5% in the narrower. In one more it ended in another electronic state, and was 55% higher. A barrier that rests on an extended curve is rough. Searching 61 defects again, with three times the random moves, found a lower state at 7 of their 183 stable charges (4%).", "definitions": "Q is the mass-weighted distance along the straight line from the higher charge's minimum (x = 0) to the lower's (x = 1). A charge's relaxation energy is its energy at the other's structure above its own minimum. Its phonon energy is from the cell's curvature along Q about that minimum, and its Huang–Rhys factor counts the phonons in its relaxation. A barrier on the curves is the least classical energy at which the two states meet, with the carrier at its band's edge. Tunnelling or a crossing off the line can make a real activation energy far lower, and a repulsive centre's field adds to it. Marcus's is (released − λ)²/4λ, for the mean relaxation energy λ, where the two are within twofold. A capture is inverted if it releases more than the final charge's relaxation energy. Light's energies are vertical ones, between the level and that band's edge. They're given where they lie in the gap and both charges keep the carrier on the defect, and don't show that it glows. A width is at half height, for a Gaussian. It takes one vibration along the line for all those in the cell, and so is narrower than they would give wherever soft and stiff ones both take part. A cross-section is for direct capture by many phonons alone, into one final structure, and is the coefficient over √(3kT/m), with the density-of-states mass. It leaves out capture through excited or hydrogen-like states, other vibrations, Auger capture and light, so a real one can be far larger. The carrier is taken to be in its band, though many oxides trap holes by themselves. A host's atom between the sites, with an empty site beside it, has sometimes just swung aside by about 1 Å, with its bonds whole. A small v is a vacancy.", "notes_with_values_in_HSE06_unless_they_name_another_method": ["In this host HSE06 traps a hole with no defect, about 0.24 eV from its band's edge. So a defect binds one only by as much as its level is deeper than that.", "Some of these results are doubtful; see the notes after them."], "band_gap_eV": {"HSE06": 4.21, "DD-r²SCAN": 5.54, "HISS": 5.39, "r²SCAN": 3.02}, "level_above_valence_band_eV": {"HSE06": 2.79, "DD-r²SCAN": 3.65, "HISS": 3.54, "r²SCAN": 1.92}, "distance_between_the_minima_u½Å": {"HSE06": 5.57, "DD-r²SCAN": 6.14, "HISS": 6.57, "r²SCAN": 5.16}, "longest_move_of_an_atom_Å": {"HSE06": 0.57, "DD-r²SCAN": 0.64, "HISS": 0.7, "r²SCAN": 0.51}, "part_of_each_relaxation_energy_from_ions_beyond_the_cell_eV": 0.3, "states": [{"charge": 1, "net_spin_μB": 1, "structure_in_HSE06": "One Al lies on a 6-fold site of Ga, with 5 O at 1.83 to 1.97 Å. A 3-fold site of O is empty, 2.22 Å from the Al.", "relaxation_energy_eV": {"HSE06": 1.8, "DD-r²SCAN": 2.05, "HISS": 2.19, "r²SCAN": 1.56}, "phonon_energy_meV": {"HSE06": 25, "DD-r²SCAN": 27, "HISS": 28, "r²SCAN": 24}, "Huang_Rhys_factor": {"HSE06": 64.0, "DD-r²SCAN": 69.0, "HISS": 72.0, "r²SCAN": 57.0}}, {"charge": 0, "net_spin_μB": 0, "structure_in_HSE06": "One Al lies on a 6-fold site of Ga, with 5 O at 1.85 to 1.92 Å. A 3-fold site of O is empty, 2.21 Å from the Al. Of the host's other atoms, these have drawn together: Ga–Ga from 3.30 to 2.68 Å.", "relaxation_energy_eV": {"HSE06": 1.27, "DD-r²SCAN": 1.37, "HISS": 1.49, "r²SCAN": 1.14}, "phonon_energy_meV": {"HSE06": 22, "DD-r²SCAN": 23, "HISS": 24, "r²SCAN": 22}, "Huang_Rhys_factor": {"HSE06": 47.0, "DD-r²SCAN": 51.0, "HISS": 55.0, "r²SCAN": 42.0}}], "electron_capture": {"reaction": "Al_Ga–v_O(+1) + e⁻ → Al_Ga–v_O(0)", "centre": "attractive", "energy_released_eV": {"HSE06": 1.41, "DD-r²SCAN": 1.89, "HISS": 1.85, "r²SCAN": 1.1}, "barrier_on_the_curves_eV": {"HSE06": 0.01, "HISS": 0.06, "r²SCAN": 0.0}, "Marcus's_barrier_eV": {"HSE06": 0.0, "DD-r²SCAN": 0.0, "HISS": 0.0, "r²SCAN": 0.01}, "emitted_light_eV": {"HSE06": 0.14, "DD-r²SCAN": 0.52, "HISS": 0.36}, "absorbed_light_that_frees_the_carrier_eV": {"HSE06": 3.22, "DD-r²SCAN": 3.95, "HISS": 4.04, "r²SCAN": 2.67}, "doubts_on_the_cross_section": "A value over 1.6e-13 cm² passes what s-wave scattering allows at 300 K, so it only shows that the capture is very fast.", "direct_multiphonon_cross_section_at_300_K_cm²": {"HSE06": 3.4e-12, "DD-r²SCAN": 2.7e-13, "HISS": 1.3e-12, "r²SCAN": 3.7e-12}, "its_range_among_the_hybrids_in_decades": 1.1, "in_HSE06": {"coupling_eV_per_u½Å": 0.11, "coupling_taken_at": "Al_Ga–v_O(0)", "Sommerfeld_factor_at_300_K": 7.7, "coefficient_at_300_K_cm³_per_s": 7.6e-05, "cross_section_cm²": {"150 K": 6.8e-12, "450 K": 2.2e-12}, "its_activation_energy_near_300_K_eV": -0.03}}, "hole_capture": {"reaction": "Al_Ga–v_O(0) + h⁺ → Al_Ga–v_O(+1)", "centre": "neutral", "energy_released_eV": {"HSE06": 2.79, "DD-r²SCAN": 3.65, "HISS": 3.54, "r²SCAN": 1.92}, "barrier_rests_on_an_extended_curve_in": "r²SCAN", "barrier_on_the_curves_eV": {"r²SCAN": 0.03}, "Marcus's_barrier_eV": {"HSE06": 0.26, "DD-r²SCAN": 0.55, "HISS": 0.39, "r²SCAN": 0.06}, "emitted_light_eV": {"HSE06": 0.99, "DD-r²SCAN": 1.6, "HISS": 1.35, "r²SCAN": 0.35}, "its_width_at_0_K_eV": {"HSE06": 0.52, "DD-r²SCAN": 0.53, "HISS": 0.53}, "absorbed_light_that_frees_the_carrier_eV": {"HSE06": 4.07, "DD-r²SCAN": 5.02, "HISS": 5.03}, "direct_multiphonon_cross_section_at_300_K_cm²": {"HSE06": 2.3e-17, "DD-r²SCAN": 1.1e-20, "HISS": 3.9e-19, "r²SCAN": 2.7e-15}, "its_range_among_the_hybrids_in_decades": 3.3, "in_HSE06": {"coupling_eV_per_u½Å": 0.0073, "coupling_taken_at": "Al_Ga–v_O(+1)", "Sommerfeld_factor_at_300_K": 1.0, "coefficient_at_300_K_cm³_per_s": 1.4e-10, "cross_section_cm²": {"150 K": 7.8e-18, "450 K": 5.7e-17}, "its_activation_energy_near_300_K_eV": 0.05}}, "agreement_between_methods": {"the_level_lies": {"in the gap's upper half": "HSE06, DD-r²SCAN, HISS and r²SCAN"}, "the_lower_barrier_on_the_curves_is": {"the electron's": "HSE06, DD-r²SCAN and HISS", "neither, within 0.05 eV or both too high": "r²SCAN"}, "the_electron's_capture_is": {"inverted": "HSE06, DD-r²SCAN and HISS", "not inverted": "r²SCAN"}, "the_hole's_capture_is": {"inverted": "HSE06, DD-r²SCAN, HISS and r²SCAN"}, "range_of_λ_among_the_hybrids_as_percent_of_its_mean": 18}, "atoms_in_HSE06": {"orbital_that_takes_the_carrier": "By Löwdin's projections at x = 0.4 and one k-point, which can make like atoms differ, it has 37% on Ga1 (mostly p), 14% on Ga2 (mostly p) and 6% on O7 (mostly p), and 5% on the half of the atoms that is furthest from the defect.", "bonds_and_near_distances_that_change_most_Å_from_+1_to_0": ["Ga1–Ga2 3.475 → 2.679", "O9–Ga2 1.931 → 2.474", "Ga2–Al1 3.357 → 3.102", "Ga1–Al1 3.557 → 3.374", "Ga2–O5 2.058 → 2.231", "O9–Ga5 2.137 → 2.010", "Ga1–O8 1.876 → 1.964", "Ga4–O9 2.017 → 1.946", "Ga3–O5 2.090 → 2.028"], "shortest_distances_between_a_vacancy's_neighbours_Å": ["Ga–Ga 3.47 → 2.68 (3.30 in the perfect crystal)", "Ga–Al 3.36 → 3.10 (3.04 in the perfect crystal)", "Ga–Al 3.56 → 3.37 (3.30 in the perfect crystal)"], "columns": "atom | place at x = 0, in Å from the defect's middle | move to x = 1, in Å | moments at x = 0 and 1, in μB | Bader charges likewise", "nearest_atoms": ["Al1 | -0.21 -0.85 0.68 | -0.01 0.01 0.00 | 0.07 0.00 | 2.56 2.56", "Ga1 | -0.22 0.86 -2.44 | 0.04 0.06 0.24 | 0.42 0.00 | 1.39 1.19", "O1 | -0.33 -2.18 1.94 | -0.01 -0.01 0.00 | 0.00 0.00 | -1.46 -1.46", "O2 | -1.96 -0.66 0.14 | -0.03 -0.01 0.02 | 0.01 0.00 | -1.46 -1.45", "O3 | 0.15 -2.14 -0.61 | -0.01 0.01 0.01 | 0.01 0.00 | -1.46 -1.46", "O4 | 1.64 -0.63 1.07 | 0.02 -0.04 0.02 | 0.01 0.00 | -1.46 -1.45", "O5 | -0.35 0.79 1.75 | 0.02 -0.07 0.04 | 0.02 0.00 | -1.44 -1.45", "Ga2 | -0.20 2.51 0.62 | 0.12 -0.29 -0.47 | 0.08 0.00 | 1.96 1.55", "O6 | -1.24 -0.65 -2.73 | 0.02 0.06 0.05 | 0.06 0.00 | -1.32 -1.33", "O7 | -1.24 2.36 -2.73 | -0.01 0.01 -0.04 | 0.06 0.00 | -1.32 -1.34", "Ga3 | 1.59 0.84 2.52 | -0.04 0.00 -0.01 | 0.00 0.00 | 2.05 2.05", "O8 | 1.08 0.85 -3.79 | -0.02 0.02 0.08 | 0.04 0.00 | -1.34 -1.34", "O9 | -0.32 3.91 1.94 | 0.02 0.04 -0.04 | 0.00 0.00 | -1.35 -1.34", "Ga4 | 1.58 3.92 2.61 | -0.06 -0.02 -0.05 | 0.00 0.00 | 2.04 2.04", "Ga5 | -0.14 5.46 0.48 | -0.01 -0.07 0.02 | 0.00 0.00 | 2.05 2.05"]}, "curves_in_HSE06": {"columns": "x | Q in u½Å | the cell's energy in eV above its own minimum, of Al_Ga–v_O(+1) | of Al_Ga–v_O(0). Brackets mark a point that the curve leaves out, as one charge's electrons are changing their state there or before it, and a dash one that wasn't obtained.", "points": ["-0.77 | -4.32 | 2.670 | (4.357)", "-0.62 | -3.45 | 1.460 | (3.084)", "-0.45 | -2.49 | 0.651 | (2.166)", "-0.27 | -1.52 | 0.209 | 1.563", "0.00 | 0.00 | 0.000 | 0.976", "0.20 | 1.11 | 0.080 | 0.679", "0.40 | 2.23 | 0.287 | 0.430", "0.60 | 3.34 | 0.593 | 0.220", "0.80 | 4.46 | 0.995 | 0.064", "1.00 | 5.57 | 1.505 | 0.000", "1.31 | 7.29 | 2.550 | 0.222", "1.49 | 8.30 | (3.332) | 0.645", "1.68 | 9.36 | (4.298) | 1.456", "1.85 | 10.33 | – | 2.670"]}, "host_crystal": {"primitive_cell_Å": ["0.0000 3.0398 0.0000", "-1.3888 0.0000 5.6410", "6.1283 -1.5199 0.0022"], "supercell_matrix": [[-2, -2, -1], [-4, 1, 0], [1, -1, -2]], "nearest_image_Å": 12.6, "means_over_directions_in_r²SCAN": {"optical_permittivity": 3.78, "static_permittivity": 11.0, "mean_longitudinal_optical_phonon_meV": 80}, "masses_of_one_band_and_valley_in_HSE06": {"electron": {"density_of_states": 0.27, "harmonic_mean": 0.27}, "hole": {"density_of_states": 3.7, "harmonic_mean": 3.6}}}, "notes_on_the_results": {"notes_with_values_in_HSE06_unless_they_name_another_method": ["Al_Ga–v_O(+1) is never the lowest charge if another defect of the same atoms counts at +2 (a negative U), by at least 0.65 eV: +2 and 0 are equal at 2.85 eV from the valence band's edge, though their lowest states and its own aren't all on one kind of site.", "This Al_Ga–v_O(0) lies 0.59 eV above the lowest that was found at that charge, which lies on site 2 of Ga's 2 kinds (6 O at a mean 2.00 Å in the crystal) and site 3 of O's 3 kinds (3 Ga at a mean 1.87 Å in the crystal). The level between the two charges' lowest states, which needs a change of site, is at 2.21 eV from the valence band's edge.", "In the search for starts this pair at +1 and 0 lay above its separated parts at every Fermi level, so there it isn't bound, and would last only while they can't move.", "In DD-r²SCAN and HISS an atom moves by over 0.6 Å, so one straight vibration describes the change only roughly."]}, "run_times": ["HSE06 relaxation and search for lower electronic states in our DFT code, 4 runs (169 atoms): 22 to 35 s each on one H100.", "HSE06 in our DFT code: both charges' relaxations, the points of both curves, and the searches for lower electronic states (169 atoms): 210 s on one H100.", "HSE06 relaxation of the perfect supercell, and band edges in the primitive cell, in our DFT code (170 atoms): 19 s on one H200.", "HSE06 electron–phonon couplings with the band edges in our DFT code (169 atoms): 167 s on one H100.", "DD-r²SCAN in our DFT code: both charges' relaxations, the points of both curves, and the searches for lower electronic states (169 atoms): 268 s on one H100.", "DD-r²SCAN relaxation of the perfect supercell, and band edges in the primitive cell, in our DFT code (170 atoms): 17 s on one H200.", "HISS in our DFT code: both charges' relaxations, the points of both curves, and the searches for lower electronic states (169 atoms): 333 s on one H100.", "HISS relaxation of the perfect supercell, and band edges in the primitive cell, in our DFT code (170 atoms): 51 s on one H200.", "r²SCAN in our DFT code: both charges' relaxations, the points of both curves, and the searches for lower electronic states (169 atoms): 947 s on 32 vCPUs (Intel Xeon 6975P-C).", "r²SCAN relaxation of the perfect supercell, and band edges in the primitive cell, in our DFT code (170 atoms): 20 s on 32 vCPUs (AMD EPYC)."]}